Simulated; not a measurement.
{"formula": "CdS", "space_group": "F-43m", "property": "the elastic constants, and the bulk, shear and Young's moduli, in a hybrid", "method": {"name": "small strains in a hybrid, starting from the crystal as relaxed in r²SCAN0", "program": "dft", "run_in": "r²SCAN0", "as_run": ["The DFT code strained the relaxed crystal in r²SCAN0. Its stresses are corrected for a coarse k-mesh by runs of r²SCAN."], "in_general": "The crystal is strained slightly along each independent direction, in the hybrid that relaxed it and its own magnetic order. Each cell's atoms are relaxed on a coarse k-mesh, and r²SCAN's change of stress on a fine one corrects for that, except in a magnetic or correlated insulator, or where a strain nearly closes r²SCAN's gap. The moduli are Hill's means at 0 K. The DFT code relaxes the crystal and each strained cell's atoms, and gives the stresses. Our own scripts combine them and fit the constants."}, "notes": ["The DFT code strained the relaxed crystal in r²SCAN0. Its stresses are corrected for a coarse k-mesh by runs of r²SCAN."], "structure": {"cell": {"a": 5.859}, "sites": [["Cd", "4a", 0, 0, 0], ["S", "4c", 0.25, 0.25, 0.25]], "relaxed_in": "r²SCAN0", "starting_structure": "a measured one from the Crystallography Open Database"}, "values": {"bulk_modulus_in_GPa": 64, "shear_modulus_in_GPa": 18, "Young's_modulus_in_GPa": 50}, "notes_on_the_results": {"notes": ["Elastic constants in GPa (atoms relaxed under strains of about 1%): C₁₁ = 77.2, C₁₂ = 57.3, C₄₄ = 27.3.", "A polycrystal, by Hill's mean: bulk modulus 63.9 GPa, shear modulus 18.2 GPa, Young's modulus 49.9 GPa, Poisson's ratio 0.37.", "Held at the hybrid's lattice and not its own, and with its atoms relaxed, r²SCAN gives a bulk modulus of 63.2 GPa and a shear modulus of 16.6 GPa."]}, "run_times": {"this_calculation": ["r²SCAN relaxation in a fixed cell for the elastic constants, 3 runs (2 atoms, 7×7×7 k-mesh): from 2 s (1 step) to 10 s (3 steps) on 4 vCPUs (Intel Xeon), summing to 22 s.", "r²SCAN0 relaxation in a fixed cell for the elastic constants, 2 runs (2 atoms, 5×5×5 k-mesh, 2 steps): 14 to 15 s each on 16 vCPUs (AMD EPYC).", "r²SCAN single point for the elastic constants, 4 runs (2 atoms): from 2 s (5×5×5 k-mesh) to 3 s (7×7×7 k-mesh) on 4 vCPUs (Intel Xeon), summing to 10 s.", "Together these used 9.9 vCPU-minutes."]}}